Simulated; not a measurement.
{"material": "rutile TiO₂ with 1 Zn for Ti and 1 O vacancy in 8 formula units, in the lowest arrangement found, stress-free", "wanted": "its energy against competing phases", "series": ["rutile TiO₂ with 1 M for Ti and 1 O vacancy in 8 formula units, in the lowest arrangement found, stress-free: M changes", "rutile TiO₂ with n times 1 Zn for Ti and 1 O vacancy, in the lowest arrangement found, stress-free: the share changes", "rutile TiO₂ with 1 Zn for Ti in 8 formula units, made neutral, in the lowest arrangement found, stress-free: what makes it neutral changes"], "method": "Plane-wave PAW DFT in VASP 6.6.1 (a patched build, r10), at 0 K and without spin, in a neutral periodic cell, Ti₇ZnO₁₅. It has a cutoff of 600 eV, mostly the GW potentials, a correction for Pulay stress, and 16 k-points, moved a quarter of a step off Γ. The learned potential PET-MAD relaxed all 5 distinct arrangements of the added and missing atoms. It then searched for distortions from 184 shaken starts, and PBEsol relaxed its lowest 2 minima and went on from the lowest. The arrangements had two searches, of which the second and longer favoured symmetric ones, and replaced the first only if PBEsol put it 3 meV per formula unit lower. Each functional relaxed the atoms and the lattice itself, and went on downhill wherever a vibration at Γ was unstable, alone or with a strain, whose stiffness was taken from the learned potential. So only distortions with this cell's period were tried. Each other phase has its own search and relaxations, in a cell and on a k-mesh of its own. The α-PbO₂-type and brookite cells had no test of their vibrations in DFT. HSE06's energies are for the r²SCAN+rVV10 structures, as PBEsol's on a fine k-mesh plus the hybrid's change from it on a coarse one.", "definitions": "A formula unit is that of the undoped host, TiO₂, with its share of any added or missing atoms. Energies have no zero-point or thermal part, and no surfaces. A cell's framework is the bonds of the cations on Ti's sites, up to 1.3 times each one's mean length. The cell counts as its phase while it keeps most of the ideal framework's bonds, gains few others, and keeps roughly its shape, so it may be tilted, distorted, or rebuilt around a dopant. Coordinations are Hoppe's effective ones.", "known_errors": ["Against measurements, where the first method is judged by marks that were set beforehand.", "The enthalpy from undoped rutile to anatase, brookite and α-PbO₂-type TiO₂, in r²SCAN+rVV10, PBEsol, the LDA and HSE06: 3 changes are off by 169%, 287%, 240% and 305% of their mean size (mark 50%); the sign is right in 0, 0, 0 and 0 of 3 (mark 100%). That misses.", "Every method here puts undoped anatase, brookite and α-PbO₂-type TiO₂ below rutile, though all three are measured to lie above it.", "In four cases, finer k-meshes moved these energies by up to 1.5 meV per formula unit (6% of that difference), and HSE06's by up to 4 meV (1% of that one).", "A doped cell is one arrangement, and not an average over them. So the arrangement, and the cell's shape, can decide the sign of a change, and of a trend with the share.", "The learned potential slightly favours polar forms. Of the first 135 cells that were searched again from another seed, two ended lower, by 1 and 4 meV per formula unit. "], "the anatase phase's energy over the rutile one's, in meV per formula unit": {"r²SCAN+rVV10": 23.1, "PBEsol": -34.4, "LDA": 10.1, "HSE06": -84.3, "methods_agree_on_the_sign": "no"}, "the α-PbO₂-type phase's energy over the rutile one's, in meV per formula unit": {"r²SCAN+rVV10": 4.8, "PBEsol": 5.6, "LDA": 5.2, "HSE06": 11.3, "methods_agree_on_the_sign": "yes"}, "the brookite phase's energy over the rutile one's, in meV per formula unit": {"r²SCAN+rVV10": -10.2, "PBEsol": -29.2, "LDA": -19.1, "HSE06": -36.7, "methods_agree_on_the_sign": "yes"}, "changes": {"from": "rutile TiO₂, stress-free", "the anatase phase's energy over the rutile one's, in meV per formula unit": {"r²SCAN+rVV10": 27.4, "PBEsol": 28.4, "LDA": 44.7, "HSE06": 7.0, "methods_agree_on_the_sign": "yes"}, "the α-PbO₂-type phase's energy over the rutile one's, in meV per formula unit": {"r²SCAN+rVV10": 31.4, "PBEsol": 28.0, "LDA": 33.7, "HSE06": 17.5, "methods_agree_on_the_sign": "yes"}, "the brookite phase's energy over the rutile one's, in meV per formula unit": {"r²SCAN+rVV10": 5.5, "PBEsol": 12.1, "LDA": 12.3, "HSE06": 4.1, "methods_agree_on_the_sign": "yes"}}, "each_phase_in_r²SCAN+rVV10": {"rutile": {"space_group": "Cm", "a_b_c_A": [4.605, 4.605, 2.977], "volume_per_formula_unit_A3": 31.55, "mean_bond_A_and_coordination": {"Zn": [1.997, 5.0], "Ti": [1.931, 5.4]}, "framework's_bonds": {"ideal": 45, "lost": 0, "new": 0}, "largest_shift_from_an_ideal_site_A": 0.39, "HSE06_gap_eV": 3.82}, "anatase": {"space_group": "Cm", "a_b_c_A": [3.869, 3.7, 9.935], "volume_per_formula_unit_A3": 35.55, "mean_bond_A_and_coordination": {"Ti": [1.915, 5.4], "Zn": [2.005, 4.4]}, "framework's_bonds": {"ideal": 45, "lost": 1, "new": 0}, "largest_shift_from_an_ideal_site_A": 1.08, "HSE06_gap_eV": 3.91}, "α-PbO₂-type": {"space_group": "P1", "a_b_c_A": [4.574, 5.489, 4.997], "volume_per_formula_unit_A3": 31.32, "mean_bond_A_and_coordination": {"Ti": [1.92, 5.2], "Zn": [1.943, 4.0]}, "framework's_bonds": {"ideal": 45, "lost": 1, "new": 0}, "largest_shift_from_an_ideal_site_A": 0.43, "HSE06_gap_eV": 4.24}, "brookite": {"space_group": "P1", "a_b_c_A": [9.233, 5.447, 5.17], "volume_per_formula_unit_A3": 32.48, "mean_bond_A_and_coordination": {"Ti": [1.922, 5.3], "Zn": [1.942, 3.9]}, "framework's_bonds": {"ideal": 45, "lost": 1, "new": 0}, "largest_shift_from_an_ideal_site_A": 0.47, "HSE06_gap_eV": 3.96}}, "run_times": ["a search with the learned potential PET-MAD, 4 runs (23 atoms): 88 to 145 s each on 16 vCPUs (AMD EPYC, Intel Xeon).", "a search with the learned potential PET-MAD, 4 runs (23 atoms): 86 to 212 s each on 32 vCPUs (AMD EPYC, Intel Xeon).", "PBEsol relaxation in VASP, 13 runs (23 atoms): 78 to 598 s each on 16 vCPUs (AMD EPYC, Intel Xeon).", "PBEsol forces on displaced atoms in VASP, 9 runs (23 atoms): 738 to 1,191 s each on 16 vCPUs (AMD EPYC, Intel Xeon).", "r²SCAN+rVV10 relaxation in VASP, 5 runs (23 atoms): 359 to 1,440 s each on 16 vCPUs (AMD EPYC, Intel Xeon).", "PBEsol permittivity and Born charges by perturbation theory in VASP, 3 runs (23 atoms): 582 to 1,245 s each on 16 vCPUs (AMD EPYC).", "r²SCAN+rVV10 forces on displaced atoms in VASP, 9 runs (23 atoms): 394 to 1,422 s each on 16 vCPUs (AMD EPYC, Intel Xeon).", "r²SCAN+rVV10 forces on a crystal that slides across the grid in VASP, 2 runs (23 atoms): 551 to 834 s each on 16 vCPUs (Intel Xeon).", "r²SCAN+rVV10 relaxation under constant forces in VASP, 2 runs (23 atoms): 996 to 1,266 s each on 16 vCPUs (AMD EPYC).", "r²SCAN+rVV10 levels on a fine mesh in VASP (23 atoms): 754 s on 16 vCPUs (AMD EPYC).", "PBEsol relaxation under constant forces in VASP, 2 runs (23 atoms): 309 to 360 s each on 16 vCPUs (AMD EPYC).", "PBEsol levels on a fine mesh in VASP, 5 runs (23 atoms): 189 to 426 s each on 16 vCPUs (AMD EPYC, Intel Xeon).", "LDA relaxation in VASP, 4 runs (23 atoms): 114 to 356 s each on 16 vCPUs (AMD EPYC, Intel Xeon).", "LDA forces on displaced atoms in VASP, 5 runs (23 atoms): 166 to 2,057 s each on 16 vCPUs (AMD EPYC, Intel Xeon).", "LDA permittivity and Born charges by perturbation theory in VASP (23 atoms): 720 s on 16 vCPUs (AMD EPYC).", "LDA relaxation under constant forces in VASP, 2 runs (23 atoms): 325 to 327 s each on 16 vCPUs (AMD EPYC).", "LDA levels on a fine mesh in VASP (23 atoms): 211 s on 16 vCPUs (AMD EPYC).", "HSE06 single point in VASP, 4 runs (23 atoms): 546 to 2,244 s each on 32 vCPUs (AMD EPYC).", "dielectric-dependent hybrid single point in VASP (23 atoms): 333 s on 32 vCPUs (AMD EPYC).", "a relaxation with the learned potential PET-MAD (23 atoms): 52 s on 8 vCPUs (Intel Xeon)."]}